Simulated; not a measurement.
{"conductor": "Cu (fcc)", "boundary": "Σ3 (111)[1-10] symmetric tilt boundary (the coherent twin)", "disorientation_deg": 60.0, "guest": "Al", "series": ["The resistance that guests add to the Σ3 (111)[1-10] symmetric tilt boundary of Cu (fcc)", "The resistance that Al adds to conductors' grain boundaries"], "method": "Landauer transmission at zero bias between two semi-infinite perfect crystals, from plane-wave PAW DFT in our DFT code, in r²SCAN, PBEsol and LAK (the meta-GGA of Lebeda, Aschebrock and Kümmel), all on one structure. The junction's potential comes from a slab of 69 atoms, with about 15 Å or more of each crystal, k-points that span 38 Å or more, a Gaussian smearing of 0.1 eV and no search for lower electronic states. Each crystal's potential comes from a bulk run of its own. The plane waves fade out smoothly around 450 eV in r²SCAN, 360 eV in PBEsol and 570 eV in LAK. The conductance per area, G, is averaged over the electrons' energies at 300 K, with the atoms at rest, and is summed over 2,363 inequivalent k-points in r²SCAN, which the program refined. With G₁ and G₂ the perfect crystals' ballistic conductances, the specific resistance is 1/G − (1/G₁ + 1/G₂)/2, a formula that takes the arriving electrons' directions to be randomised. 1 fΩ m² is 10⁻¹⁵ Ω m². Those sizes and methods are of the cell with 6.02 guests per nm². The clean boundary has the same cutoffs, in its own repeat.", "structure_found_by": "The clean boundary is flat, ordered and at 0 K. 3,379 trials on interatomic potentials, ranked by the learned potential PET-MAD, proposed its forms. r²SCAN relaxed the best in a periodic bicrystal, whose boundaries are about 12 Å apart, and this is the lowest that ended soundly, or the simplest that ties with it. It was then set between two perfect crystals at r²SCAN's lattice, which were held at the offset of that bicrystal's grains, and r²SCAN relaxed the 19 Å between them again, in a slab with about 7 Å or more of each. At 1.51 guests per nm², a learned potential proposed the guest's sites, r²SCAN relaxed 2 of them, and the lowest sound one was taken. Each denser cell starts from that site in a smaller repeat, with no new search, so it needn't be the lowest form at its coverage, and whether it would form wasn't calculated. Every cell was relaxed as a bicrystal with guests at one of its two boundaries, whose grains could part and slide, and then between perfect crystals as the clean one was. The guests are an ordered array, and not a random one. The dilute guest had no moment over 0.1 μB, so no cell has spin.", "tests": "On 15 ordered grain boundaries in 11 conductors, 25 Å of each crystal in the slab changed the resistance by at most 0.5%. Relaxing a region about 10 Å thicker around each of those boundaries changed its resistance by at most 2%. As a second code, SIESTA with TBtrans repeated 200 of our smaller ordered boundaries in PBEsol, on the same structures and by the same formula. Of those, 95 had a guest, and 183 were drawn at random. It gave no result on 2 more. Our DFT code's whole resistance differed from SIESTA's by a median 1.3%, and by at most 20%. In seven null tests, in which the guest was the host's own atom in a shaken supercell, the resistance came within 1.5% of the clean boundary's, and our margin for a real change is twice that. Without the refined run, what the guests add in the main method moved by a median 0.2% of the clean boundary's resistance, and by at most 3%, in 51 cells of 19 cases. A null test at copper's coherent twin was then 3.6% off, so without that run the margin is 7% at a boundary that reflects under a tenth.", "lab_check": "We found no usable measurement of what a known amount of an impurity adds to a boundary's resistance. On elemental metals' clean boundaries this method missed its lab check, as in earlier studies, since real polycrystals resisted up to several times as much.", "the_dilute_site": {"about": "In r²SCAN, PBEsol and RPBE, on r²SCAN's structures, scaled to each method's lattice, at a fixed length and at 0 K. A negative energy favours the boundary over the guest's lowest site in the bulk. In 20 tests, twice the area moved such an energy by about 0.04 eV on average (3 to 6% of the mean size), and by 0.2 eV at most. The lab check above isn't of these energies.", "sort": "in place of Cu", "distance_from_the_boundary's_plane_A": 0.0, "segregation_energy_eV": {"r²SCAN": 0.0, "PBEsol": 0.0, "RPBE": 0.0}}, "by_coverage": [{"guests_per_nm2": 1.51, "guests'_spacing_along_their_rows_and_between_those_A": [8.8, 7.6], "doubts": ["Some of these results are doubtful; see the notes after them."], "results": {"r²SCAN": {"specific_resistance_fOhm_m2": 0.0361, "conductance_per_fOhm_m2": 1.073, "perfect_crystal's_ballistic_conductance_per_fOhm_m2": 1.12, "percent_of_channels_reflected": 3.87, "program's_estimate_of_the_k_sum's_error_in_the_conductance_percent": 0.1}, "PBEsol": {"specific_resistance_fOhm_m2": 0.0348, "conductance_per_fOhm_m2": 1.073, "perfect_crystal's_ballistic_conductance_per_fOhm_m2": 1.11, "percent_of_channels_reflected": 3.73, "program's_estimate_of_the_k_sum's_error_in_the_conductance_percent": 0.1}, "LAK": {"specific_resistance_fOhm_m2": 0.0386, "conductance_per_fOhm_m2": 1.069, "perfect_crystal's_ballistic_conductance_per_fOhm_m2": 1.12, "percent_of_channels_reflected": 4.13, "program's_estimate_of_the_k_sum's_error_in_the_conductance_percent": 0.1}}, "clean_boundary's_specific_resistance_fOhm_m2": {"r²SCAN": 0.0251, "PBEsol": 0.0267, "LAK": 0.0257}, "added_resistance_fOhm_m2": {"r²SCAN": 0.011, "PBEsol": 0.0081, "LAK": 0.0129}, "added_as_percent_of_the_clean": {"r²SCAN": 44, "PBEsol": 30, "LAK": 50}, "agreement": "All 3 methods with a value have it raise the resistance, by 30% to 50%.", "in_r²SCAN": {"guest's_neighbours_within_1.25_times_its_shortest_bonds_A": {"Cu": [2.54, 2.54, 2.54, 2.54, 2.54, 2.54, 2.55, 2.55, 2.55, 2.55, 2.55, 2.55]}, "widening_over_the_clean_boundary_A": 0.02, "grains'_slide_from_the_start_A": 0.0, "largest_change_in_a_distance_under_3.5_A_from_the_start_A": 0.01, "guest's_Bader_charge_e": 1.75}, "notes_on_the_results": {"doubts": ["In r²SCAN and PBEsol and LAK this cell or the clean one lacks the second, refined self-consistent run, so their difference is less sure."]}}, {"guests_per_nm2": 3.01, "guests'_spacing_along_their_rows_and_between_those_A": [5.1, 6.6], "doubts": ["Some of these results are doubtful; see the notes after them."], "results": {"r²SCAN": {"specific_resistance_fOhm_m2": 0.0627, "conductance_per_fOhm_m2": 1.043, "perfect_crystal's_ballistic_conductance_per_fOhm_m2": 1.12, "percent_of_channels_reflected": 6.54, "program's_estimate_of_the_k_sum's_error_in_the_conductance_percent": 0.1}, "PBEsol": {"specific_resistance_fOhm_m2": 0.0593, "conductance_per_fOhm_m2": 1.045, "perfect_crystal's_ballistic_conductance_per_fOhm_m2": 1.11, "percent_of_channels_reflected": 6.2, "program's_estimate_of_the_k_sum's_error_in_the_conductance_percent": 0.1}, "LAK": {"specific_resistance_fOhm_m2": 0.0687, "conductance_per_fOhm_m2": 1.036, "perfect_crystal's_ballistic_conductance_per_fOhm_m2": 1.12, "percent_of_channels_reflected": 7.12, "program's_estimate_of_the_k_sum's_error_in_the_conductance_percent": 0.1}}, "clean_boundary's_specific_resistance_fOhm_m2": {"r²SCAN": 0.0251, "PBEsol": 0.0267, "LAK": 0.0257}, "added_resistance_fOhm_m2": {"r²SCAN": 0.0376, "PBEsol": 0.0327, "LAK": 0.0431}, "added_as_percent_of_the_clean": {"r²SCAN": 150, "PBEsol": 123, "LAK": 168}, "agreement": "All 3 methods with a value have it raise the resistance, by 123% to 168%.", "in_r²SCAN": {"guest's_neighbours_within_1.25_times_its_shortest_bonds_A": {"Cu": [2.53, 2.53, 2.54, 2.54, 2.54, 2.54, 2.55, 2.55, 2.55, 2.55, 2.55, 2.55]}, "widening_over_the_clean_boundary_A": 0.04, "grains'_slide_from_the_start_A": 0.0, "largest_change_in_a_distance_under_3.5_A_from_the_start_A": 0.08, "guest's_Bader_charge_e": 1.74}, "notes_on_the_results": {"doubts": ["In r²SCAN and PBEsol and LAK this cell or the clean one lacks the second, refined self-consistent run, so their difference is less sure."]}}, {"guests_per_nm2": 6.02, "guests'_spacing_along_their_rows_and_between_those_A": [4.4, 3.8], "doubts": ["Some of these results are doubtful; see the notes after them."], "results": {"r²SCAN": {"specific_resistance_fOhm_m2": 0.0923, "conductance_per_fOhm_m2": 1.012, "perfect_crystal's_ballistic_conductance_per_fOhm_m2": 1.12, "percent_of_channels_reflected": 9.34, "program's_estimate_of_the_k_sum's_error_in_the_conductance_percent": 0.1}, "PBEsol": {"specific_resistance_fOhm_m2": 0.0893, "conductance_per_fOhm_m2": 1.014, "perfect_crystal's_ballistic_conductance_per_fOhm_m2": 1.11, "percent_of_channels_reflected": 9.05, "program's_estimate_of_the_k_sum's_error_in_the_conductance_percent": 0.1}, "LAK": {"specific_resistance_fOhm_m2": 0.0989, "conductance_per_fOhm_m2": 1.004, "perfect_crystal's_ballistic_conductance_per_fOhm_m2": 1.12, "percent_of_channels_reflected": 9.93, "program's_estimate_of_the_k_sum's_error_in_the_conductance_percent": 0.3}}, "clean_boundary's_specific_resistance_fOhm_m2": {"r²SCAN": 0.0251, "PBEsol": 0.0267, "LAK": 0.0257}, "added_resistance_fOhm_m2": {"r²SCAN": 0.0672, "PBEsol": 0.0626, "LAK": 0.0732}, "added_as_percent_of_the_clean": {"r²SCAN": 267, "PBEsol": 235, "LAK": 285}, "agreement": "All 3 methods with a value have it raise the resistance, by 235% to 285%.", "in_r²SCAN": {"guest's_neighbours_within_1.25_times_its_shortest_bonds_A": {"Cu": [2.53, 2.53, 2.53, 2.53, 2.53, 2.53, 2.56, 2.56, 2.56, 2.56, 2.56, 2.56]}, "widening_over_the_clean_boundary_A": 0.06, "grains'_slide_from_the_start_A": 0.0, "largest_change_in_a_distance_under_3.5_A_from_the_start_A": 0.08, "guest's_Bader_charge_e": 1.76}, "notes_on_the_results": {"doubts": ["In r²SCAN and PBEsol and LAK this cell or the clean one lacks the second, refined self-consistent run, so their difference is less sure."]}}], "the_boundary": {"about": "In r²SCAN, for the clean boundary in the periodic bicrystal. A bond joins atoms within 3.05 Å. An atom is disturbed if its neighbours lie, as a root mean square, over a tenth of the shortest bond from their places in either grain. So small an energy is sensitive to the k-points. ", "lattice_constants_A": [3.576, 3.576, 3.576], "energy_J_m2": 0.024, "excess_volume_A3_per_A2": 0.0, "repeat's_area_A2": 5.5, "the_boundary's_plane_is": "a mirror", "disturbed_atoms_per_nm2": 18.1, "net_bonds_missing_per_nm2": 0.0, "shortest_distances_A": {"bicrystal": {"Cu–Cu": 2.53}, "bulk": {"Cu–Cu": 2.53}}}, "structure_at_6.02_guests_per_nm2": {"guest's_place_among_the_atoms_between_counted_from_0": 13, "repeat_in_the_plane_A": [[3.7926, 2.1896, 0.0], [-3.7926, 2.1896, 0.0]], "lower_crystal": {"fills_the_heights_below_A": 3.086, "vectors_A": [[1.2642, -2.1896, 0.0], [2.5284, 0.0, 0.0], [1.2642, -0.7299, 2.0644]], "atoms_A": [["Cu", -0.012, 2.198, 6.183]]}, "atoms_between_A": [["Cu", -1.276, 2.928, 4.117], ["Cu", 1.252, 2.928, 4.118], ["Cu", -0.012, 0.739, 4.117], ["Cu", -2.54, 2.198, 6.176], ["Cu", -0.012, 2.198, 6.18], ["Cu", 2.516, 2.198, 6.18], ["Cu", -0.011, 3.659, 8.244], ["Cu", 1.252, 1.467, 8.244], ["Cu", -1.277, 1.469, 8.244], ["Cu", 1.252, 2.926, 10.31], ["Cu", -1.274, 2.929, 10.31], ["Cu", -0.014, 0.739, 10.31], ["Cu", -0.011, 2.198, 12.411], ["Al", -2.54, 2.198, 12.411], ["Cu", 2.517, 2.198, 12.411], ["Cu", 1.253, 2.926, 14.513], ["Cu", -1.274, 2.929, 14.513], ["Cu", -0.013, 0.74, 14.513], ["Cu", -0.01, 3.659, 16.579], ["Cu", 1.252, 1.467, 16.579], ["Cu", -1.277, 1.469, 16.579], ["Cu", -0.012, 2.198, 18.642], ["Cu", 2.516, 2.198, 18.642], ["Cu", -2.54, 2.198, 18.647], ["Cu", -1.276, 2.928, 20.705], ["Cu", -0.013, 0.739, 20.705], ["Cu", 1.252, 2.928, 20.705]], "upper_crystal": {"fills_the_heights_above_A": 21.736, "vectors_A": [[-1.2642, 2.1896, 0.0], [-2.5284, 0.0, 0.0], [-1.2642, 0.7299, 2.0644]], "atoms_A": [["Cu", -0.012, 2.198, 18.639]]}}, "notes_on_the_results": {"doubts": ["In r²SCAN the guest hardly binds to this boundary, if at all, so it wouldn't gather there. Its site lies 0.0 Å from the plane."]}, "run_times": ["r²SCAN relaxation between two leads, in our DFT code, 2 runs (15 to 45 atoms): 8 to 66 s each on 16 vCPUs (AMD EPYC).", "r²SCAN relaxation of a bicrystal and its third vector, in our DFT code (144 atoms): 102 s on 32 vCPUs (AMD EPYC).", "r²SCAN relaxation of a bicrystal and its third vector, in our DFT code (144 atoms): 11 s on one H200.", "r²SCAN relaxation between two leads, in our DFT code, 2 runs (90 to 180 atoms): 87 to 150 s each on 32 vCPUs (AMD EPYC).", "r²SCAN transmission in our DFT code (276 atoms): 267 s on one H100.", "PBEsol transmission in our DFT code (276 atoms): 284 s on one H100.", "LAK transmission in our DFT code (276 atoms): 562 s on one H100.", "r²SCAN transmission in our DFT code, 2 runs (23 to 69 atoms): 49 to 3,865 s each on 16 vCPUs (AMD EPYC).", "PBEsol transmission in our DFT code, 2 runs (23 to 69 atoms): 35 to 1,023 s each on 16 vCPUs (AMD EPYC, Intel Xeon).", "LAK transmission in our DFT code, 2 runs (23 to 69 atoms): 79 to 1,671 s each on 16 vCPUs (AMD EPYC, Intel Xeon).", "r²SCAN relaxation of a bicrystal and its third vector, in our DFT code, 4 runs (36 to 72 atoms): 10 to 195 s each on 16 vCPUs (AMD EPYC, Intel Xeon).", "r²SCAN transmission in our DFT code (138 atoms): 3,341 s on 32 vCPUs (AMD EPYC).", "PBEsol transmission in our DFT code (138 atoms): 4,443 s on 32 vCPUs (Intel Xeon).", "LAK transmission in our DFT code (138 atoms): 5,608 s on 32 vCPUs (AMD EPYC)."]}